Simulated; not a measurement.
{"formula": "TiV2Pd", "space_group": "P4_2/mmc", "property": "magnetic moments under pressure", "method": {"name": "r²SCAN, from cells of slightly less and more volume with the shape and atoms relaxed, at 0 K", "program": "dft", "known_error": "In our tests of r²SCAN on three strongly magnetic metals, the net moment's fall with pressure was within 12% of the measured one in two of them, but three times too small in YFe₂, and in 29 crystals whose d ln m/d ln V was 1 or more, another meta-GGA found no magnetic order in half, and typically differed by a factor of two in the rest."}, "notes": ["r²SCAN can give V, Cr or Mn moments that are too large, or that the real metal lacks, and may then make it far too soft. In one test, on ten metals in which a third or more of the atoms were of those elements and had at least 1 μB, three bulk moduli were 24 to 43% below the measured ones, and the rest within 18%.", "The remaining notes are on the crystal's structure and ground state.", "r²SCAN can give a metal moments that are too large, or that the real one lacks, and can choose the wrong order."], "caution": "The crystal's structure or ground state is in some doubt; see the notes after the results.", "structure": {"cell": {"a": 4.866, "c": 4.922}, "sites": [["Ti", "2e", 0, 0, 0.25], ["V", "4k", 0.2508, 0.5, 0.5], ["Pd", "2c", 0, 0.5, 0]], "relaxed_in": "r²SCAN", "starting_structure": "a calculated one from the Open Quantum Materials Database"}, "values": {"log_moment_slope_with_log_volume": 5.61, "hydrostatic_bulk_modulus_GPa": 148}, "ground_state": {"method": "r²SCAN", "program": "dft", "energy_above_hull_meV_per_atom": 65, "magnetic_order": "antiferromagnetic"}, "notes_on_the_results": {"notes": ["With 2% less and more volume (steps of 0.02 in ln V), and the shape and atoms relaxed, in the same magnetic order, the pressure changes by +3.11 and −2.81 GPa, which is a bulk modulus of 148 GPa. Each 1% of volume changes a by 0.31% and c by 0.38%.", "The integral of the spin density's size, which is 0.66 μB per atom, changes by −11.59% when squeezed and by +10.86% when stretched, so d ln m/d ln V is 5.61.", "The remaining notes are on the crystal's structure and ground state.", "In its magnetic order, a distortion strains the crystal by up to 0.2%, which is averaged out in the structure that is given."]}, "run_times": {"this_property": ["r²SCAN relaxation in a fixed cell, 6 runs (8 atoms, 700 k-points, spin-polarised): from 41 s (1 step) to 98 s (3 steps) on 16 vCPUs (Intel Xeon), summing to 6.3 min."]}}